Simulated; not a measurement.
{"formula": "TbCu4In", "space_group": "F-43m", "property": "surface energy and work function", "of": {"face": "(1 1 1)", "terminations": ["3 Cu, with In at 1.55 Å beneath it as cut", "Tb, with Cu at 0.52 Å beneath it as cut"]}, "method": {"name": "r²SCAN on a slab", "program": "our DFT code", "known_error": "In our r²SCAN tests, work functions were 0.2 eV too low on average and up to 0.7 (37 faces of 16 crystals), and five elements' mean surface energies within 21% of measurement; compounds' are untested."}, "notes": ["The surface stress is rough: in our test on one face of a metal, it went from 0.8 to 1.9 N/m with the mesh and the thickness.", "The cut breaks 26.9 Tb–Cu (2.98 Å), 13.4 Cu–Cu (2.55 Å), 13.4 Cu–In (2.98 Å) and 4.5 Tb–In (3.11 Å) bonds per nm², for the two new faces together.", "The slab's two sides differ, so its energy and stress are their means, and any pair of numbers is in the order of the terminations.", "The slab is bare and stoichiometric. A learned potential (PET-OMat) chose its cut and starting positions, from which r²SCAN relaxed it, with its middle held. A reconstruction may have been missed, and no other thickness was tried.", "The remaining notes are on the crystal's structure and ground state.", "Tb is calculated as trivalent, with its 4f electrons held in the core, so their moment and levels are left out. Its PAW file is pslibrary's, regenerated with an added f projector that was set by agreement with VASP."], "structure": {"cell": {"a": 7.178}, "sites": [["Tb", "4a", 0, 0, 0], ["Cu", "16e", 0.6245, 0.6245, 0.6245], ["In", "4c", 0.25, 0.25, 0.25]], "relaxed_in": "r²SCAN", "starting_structure": "a calculated one from the Materials Project", "slab": {"atoms": 24, "thickness_A": 16.6, "surface_cell": {"a": 5.08, "b": 5.08, "gamma": 120.0}}}, "values": {"mean_surface_energy_J_per_m2": 1.6, "work_function_eV": [4.22, 2.96], "mean_tensile_surface_stress_averaged_over_directions_N_per_m": 1.2, "outer_atoms_move_out_from_slab_middle_A": [{"Cu": -0.13}, {"Tb": -0.03}]}, "ground_state": {"method": "r²SCAN", "program": "our DFT code", "energy_above_hull_meV_per_atom": 0, "magnetic_order_without_4f_moments": "none"}, "notes_on_the_results": {"notes": ["Another cut of this face gives 1.62 J/m², as the mean of its two sides."]}, "run_times": {"this_property": ["The learned potential PET-OMat, first guess at the structure, which DFT may not use (6 atoms): 9 s on 4 vCPUs (AMD EPYC).", "The learned potential PET-OMat, screening and relaxations of candidate slabs, 4 runs (at most 112 atoms): from 45 s (1 face) to 2.5 min (7 faces) on 16 vCPUs (AMD EPYC), summing to 4.9 min.", "Our DFT code, r²SCAN relaxation in a fixed cell, 6 runs (cell with vacuum): from 25 s (24 atoms, 64 k-points, 4 steps) to 74 s (30 atoms, 48 k-points, 5 steps) on 16 vCPUs (AMD EPYC), summing to 5.2 min.", "Our DFT code, r²SCAN single point, 7 runs: from 32 s (24 atoms, 121 k-points, cell with vacuum) to 85 s (30 atoms, 88 k-points, cell with vacuum) on 16 vCPUs (AMD EPYC), summing to 6.5 min.", "Our DFT code, r²SCAN single point, 3 runs (6 atoms): from 65 s (1,936 k-points) to 2.2 min (2,288 k-points) on 4 vCPUs (AMD EPYC), summing to 4.5 min.", "Together these used 4.7 vCPU-hours.", "These runs were for 6 cuts of its faces together."]}}